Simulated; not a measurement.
{"formula": "Gd2Ge2O7", "space_group": "P4_12_12", "property": "electronic permittivity and Born charges", "method": {"name": "HSE06 perturbation theory, with the ions held, on the structure from r²SCAN, in its magnetic order", "program": "dft", "known_error": "In our tests of HSE06 on 15 magnetic insulators, beside four in which it gave no value or didn't finish, the electronic permittivity was typically 6% from the measured one, and no crystal's mean error was much over 10%, except in two compounds of Eu, whose values were 20 and 51% too high."}, "notes": ["The indices and the reflectance, at normal incidence, hold well below the gap and above the vibrations, and the polarisability is by Clausius and Mossotti's relation. A single permittivity is a mean over directions, and the single index and the reflectance follow from the mean electronic permittivity. The principal indices are listed lowest first, and the birefringence is their spread.", "Tensors have x along a and y in the plane of a and b, and a Born tensor is that of the atom at its site's listed position, with a row for each direction of the field. An element's sites are numbered in the structure's order.", "The structure's stability wasn't tested in HSE06.", "The remaining notes are on the crystal's structure and ground state.", "The gap in r²SCAN is typically 20 to 30% too narrow, by our tests.", "r²SCAN can choose the wrong magnetic order, or give one to a crystal that really has none."], "caution": "The crystal's structure or ground state is in some doubt; see the notes after the results.", "values": {"electronic_permittivity": 3.41, "refractive_index": 1.85, "principal_refractive_indices": [1.836, 1.851, 1.851], "birefringence": 0.015, "reflectance_below_the_gap": 0.088, "electronic_polarisability_Å3_per_formula_unit": 15.8, "electronic_permittivity_tensor": [[3.43, 0, 0], [0, 3.43, 0], [0, 0, 3.37]], "born_charges_e": [{"site": "Gd", "mean": 3.92, "tensor": [[3.78, 0.22, 0.12], [0.06, 4.18, -0.09], [0.08, -0.03, 3.81]]}, {"site": "Ge", "mean": 3.46, "tensor": [[3.78, 0.03, 0.03], [-0.05, 3.01, 0.32], [-0.21, 0.07, 3.6]]}, {"site": "O1", "mean": -1.93, "tensor": [[-1.33, -0.07, -0.21], [-0.07, -1.33, 0.21], [-0.23, 0.23, -3.11]]}, {"site": "O2", "mean": -2.09, "tensor": [[-2.8, -0.34, -0.18], [-0.21, -2.12, 0.02], [-0.07, 0.06, -1.36]]}, {"site": "O3", "mean": -2.18, "tensor": [[-1.96, 0.31, -0.22], [0.48, -2.61, 0.12], [-0.25, 0.14, -1.99]]}, {"site": "O4", "mean": -2.15, "tensor": [[-1.17, 0.04, -0.04], [0.06, -2.76, 0.32], [-0.04, 0.31, -2.5]]}]}, "measured": ["Measured on Gd2Ge2O7 (phase not stated): refractive index 1.922."], "structure": {"cell": {"a": 6.889, "c": 12.548}, "sites": [["Gd", "8b", 0.1227, 0.3501, 0.1152], ["Ge", "8b", 0.0985, 0.1549, 0.629], ["O", "4a", 0.8038, 0.8038, 0], ["O", "8b", 0.0276, 0.0756, 0.8752], ["O", "8b", 0.0607, 0.6615, 0.1777], ["O", "8b", 0.143, 0.3105, 0.2959]], "relaxed_in": "r²SCAN", "starting_structure": "a calculated one from the Open Quantum Materials Database"}, "ground_state": {"method": "r²SCAN", "program": "dft", "energy_above_hull_meV_per_atom": 0, "magnetic_order": "antiferromagnetic", "kind_of_order_is_decided_in_this_method": false}, "notes_on_the_results": {"notes": ["The remaining notes are on the crystal's structure and ground state.", "The magnetic order is undecided, since the lowest states are too close to rank with confidence."]}, "run_times": {"this_property": ["HSE06 single point (44 atoms, 8 k-points, spin-polarised): 3.0 min on 16 vCPUs (AMD EPYC).", "HSE06 DFPT permittivity and Born charges with their ground state (44 atoms, 8 k-points, spin-polarised): 32 min on 32 vCPUs (AMD EPYC).", "Together these used 18 vCPU-hours."]}}